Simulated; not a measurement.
{"formula": "K6InTe4Cl", "space_group": "P6_3mc", "property": "band gap", "method": {"name": "HSE06, without phonons or spin–orbit coupling, but for the values that name the coupling", "program": "dft", "known_error": "In our tests on 150 semiconductors to which it gave 1 to 4 eV, HSE06 missed the measured gap by 0.3 eV on average, and was up to about 1 eV too narrow in ionic ones."}, "notes": ["The change that spin–orbit coupling makes to the gap is from HSE06 made self-consistent with it.", "HSE06's band edges weren't searched for again with the coupling, so its gap with that may really be narrower.", "In our tests on 16 gaps under 4 eV, HSE06 with the coupling was 0.2 eV narrower than measured on average, and it can be 1 eV narrower in an ionic crystal."], "caution": "The crystal's structure or ground state is in some doubt; see the notes after the results.", "structure": {"cell": {"a": 11.31, "c": 7.908}, "sites": [["K", "6c", 0.1244, 0.8756, 0], ["K", "6c", 0.4805, 0.5195, 0.2989], ["In", "2b", "1/3", "2/3", 0.6824], ["Te", "2b", "1/3", "2/3", 0.0361], ["Te", "6c", 0.1979, 0.8021, 0.5752], ["Cl", "2a", 0, 0, 0.2571]], "relaxed_in": "r²SCAN+rVV10", "starting_structure": "a measured one from the Crystallography Open Database"}, "values": {"band_gap_eV": 2.9, "gap_type": "direct", "valence_top_at": "Γ", "conduction_bottom_at": "Γ", "least_direct_gap_eV": 2.9, "band_gap_with_spin_orbit_eV": 2.7, "least_direct_gap_with_spin_orbit_eV": 2.7}, "ground_state": {"method": "r²SCAN+rVV10", "program": "dft", "energy_above_hull_meV_per_atom": 0, "band_gap_eV": 2.53, "band_gap_with_spin_orbit_eV": 2.36, "magnetic_order": "none"}, "notes_on_the_results": {"notes": ["The remaining notes are on the crystal's structure and ground state.", "The ground state's band edges weren't searched for again with spin–orbit coupling, so its gap with that may be too wide."]}, "run_times": {"this_property": ["HSE06 single point with band energies (24 atoms, 12 k-points, bands at 4 k-points): 48 s on 32 vCPUs (AMD EPYC).", "HSE06 single point (24 atoms, 12 k-points): 23 s on 32 vCPUs (AMD EPYC).", "HSE06+SOC single point (24 atoms, 12 k-points): 2.7 min on 32 vCPUs (AMD EPYC).", "Together these used 2.1 vCPU-hours."]}}